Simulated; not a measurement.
{"formula": "SrCaGa2N2", "space_group": "P4mm", "property": "phonon spectrum", "method": {"name": "harmonic phonons by finite displacements in r²SCAN", "program": "The DFT code for the forces and phonopy 4.13 for the interpolation, with our own scripts for the force constants and sums", "known_error": "In our tests on crystals that r²SCAN makes metals without moments, the entropy at 298 K was typically 2% from the measured one and at worst 13% too low (13 crystals), the highest optical frequency at Γ, without any longitudinal shift, typically 4% and at worst 14% (14), and the zone's boundary wasn't tested."}, "notes": ["The force constants are from frozen waves at 7 distinct wavevectors, on a superlattice that is at least 10 Å across.", "The electrons are smeared by 0.15 eV, which weakens any anomaly that comes from the Fermi surface.", "The sums over the modes are given whether or not the crystal survives to each temperature, and leave out anharmonicity, thermal expansion and the electrons' part.", "The k-points can move a metal's low modes far: in our tests a denser mesh raised one by half in one metal, and made a large imaginary one real in another.", "An instability that the Fermi surface causes between the calculated wavevectors could be missed, as could a weak one to a uniform strain.", "The Debye temperature is that of a Debye spectrum with the same mean frequency, and can lie far from the usual one, which rests on the sound waves.", "The dispersion's lines are in the reciprocal axes of the conventional cell, and run from Γ up to the wave that doubles the primitive cell. A point with * is interpolated, which is least sure for the lowest branches, and can make a real mode imaginary."], "values": {"has_imaginary_modes": false, "highest_frequency_cm-1": 720, "optical_frequencies_at_gamma_cm-1": [74, 74, 128, 128, 163, 163, 186, 203, 222, 222, 229, 323, 323, 621, 716], "frequencies_at_zone_boundary_cm-1": {"Z": [39, 39, 69, 69, 113, 125, 125, 129, 163, 163, 213, 225, 225, 233, 324, 324, 602, 720], "X": [76, 88, 93, 94, 134, 144, 145, 147, 173, 178, 237, 242, 259, 346, 357, 429, 621, 675], "R": [77, 94, 94, 96, 132, 134, 143, 159, 169, 185, 233, 243, 256, 346, 356, 426, 623, 679], "M": [90, 90, 118, 118, 122, 148, 167, 167, 198, 202, 208, 208, 309, 309, 365, 365, 608, 661], "A": [101, 101, 108, 108, 146, 159, 171, 171, 188, 190, 207, 207, 315, 315, 363, 363, 612, 666]}, "dispersion_cm-1": {"(ζ, 0, 0)": {"ζ = 0": [0, 0, 0, 74, 74, 128, 128, 163, 163, 186, 203, 222, 222, 229, 323, 323, 621, 716], "ζ = 1/8*": [28, 29, 54, 75, 85, 128, 131, 161, 169, 188, 207, 227, 229, 250, 328, 341, 621, 710], "ζ = 1/4*": [54, 56, 80, 86, 105, 128, 140, 155, 172, 192, 218, 234, 239, 301, 338, 381, 621, 695], "ζ = 3/8*": [71, 78, 89, 94, 127, 131, 148, 151, 171, 186, 231, 243, 251, 342, 344, 416, 621, 681], "ζ = 1/2": [76, 88, 93, 94, 134, 144, 145, 147, 173, 178, 237, 242, 259, 346, 357, 429, 621, 675]}, "(ζ, ζ, 0)": {"ζ = 0": [0, 0, 0, 74, 74, 128, 128, 163, 163, 186, 203, 222, 222, 229, 323, 323, 621, 716], "ζ = 1/8*": [39, 44, 68, 82, 90, 129, 134, 159, 175, 188, 208, 226, 236, 270, 332, 356, 621, 704], "ζ = 1/4*": [71, 71, 91, 97, 116, 144, 149, 159, 180, 193, 216, 223, 270, 322, 349, 395, 618, 681], "ζ = 3/8*": [85, 89, 106, 112, 126, 149, 162, 164, 185, 204, 212, 217, 299, 322, 361, 384, 612, 666], "ζ = 1/2": [90, 90, 118, 118, 122, 148, 167, 167, 198, 202, 208, 208, 309, 309, 365, 365, 608, 661]}, "(0, 0, ζ)": {"ζ = 0": [0, 0, 0, 74, 74, 128, 128, 163, 163, 186, 203, 222, 222, 229, 323, 323, 621, 716], "ζ = 1/8*": [14, 14, 34, 74, 74, 128, 128, 163, 163, 178, 206, 223, 223, 230, 323, 323, 618, 717], "ζ = 1/4*": [26, 26, 66, 72, 72, 127, 127, 163, 163, 163, 209, 224, 224, 232, 323, 323, 611, 718], "ζ = 3/8*": [36, 36, 70, 70, 95, 126, 126, 144, 163, 163, 212, 224, 224, 233, 323, 323, 605, 719], "ζ = 1/2": [39, 39, 69, 69, 113, 125, 125, 129, 163, 163, 213, 225, 225, 233, 324, 324, 602, 720]}}, "density_of_states": {"bin_width_cm-1": 40, "percent_of_modes": [0, 7, 17, 17, 14, 12, 4, 3, 9, 4, 2, 0, 0, 0, 0, 6, 3, 3]}, "mean_frequency_cm-1": 241, "mean_frequency_by_element_cm-1": {"Sr": 155, "Ca": 186, "Ga": 142, "N": 410}, "debye_temperature_of_the_mean_frequency_K": 462, "widest_gap_cm-1": 173, "branch_groups": [{"branches": 16, "range_cm-1": [0, 429], "kinetic_energy_percent": {"Ga": 36, "N": 27, "Ca": 19, "Sr": 19}}, {"branches": 1, "range_cm-1": [602, 623], "kinetic_energy_percent": {"N": 87, "Ga": 13}}, {"branches": 1, "range_cm-1": [661, 720], "kinetic_energy_percent": {"N": 89, "Ga": 11}}], "zero_point_energy_meV_per_atom": 44.8, "vibrational_free_energy_meV_per_atom": {"50 K": 44, "100 K": 41, "200 K": 26, "298 K": 1, "600 K": -116, "1000 K": -329}, "vibrational_entropy_J_per_K_mol_atoms": {"50 K": 2.7, "100 K": 9.1, "200 K": 20.4, "298 K": 28.6, "600 K": 44.7, "1000 K": 57.1}, "isochoric_heat_capacity_J_per_K_mol_atoms": {"50 K": 5.8, "100 K": 12.9, "200 K": 19.2, "298 K": 21.7, "600 K": 24.0, "1000 K": 24.6}, "isochoric_specific_heat_at_298_K_J_per_g_K": 0.441, "mean_on_site_force_constant_N_per_m": {"Sr": 138, "Ca": 88, "Ga": 136, "N": 162}, "rms_displacement_along_one_axis_at_298_K_Å": {"Sr": 0.078, "Ca": 0.091, "Ga": 0.105, "N": 0.09}, "rms_displacement_along_one_axis_at_0_K_Å": {"Sr": 0.038, "Ca": 0.05, "Ga": 0.048, "N": 0.06}, "rms_displacement_by_axis_at_298_K_Å": {"Sr": {"c": 0.079, "perpendicular to c": 0.078}, "Ca": {"c": 0.089, "perpendicular to c": 0.093}, "Ga": {"c": 0.072, "perpendicular to c": 0.118}, "N": {"c": 0.077, "perpendicular to c": 0.096}}}, "structure": {"cell": {"a": 3.691, "c": 7.627}, "sites": [["Sr", "1a", 0, 0, 0], ["Ca", "1b", 0.5, 0.5, 0.3066], ["Ga", "1a", 0, 0, 0.5709], ["Ga", "1b", 0.5, 0.5, 0.7326], ["N", "1a", 0, 0, 0.3299], ["N", "1b", 0.5, 0.5, 0.9745]], "relaxed_in": "r²SCAN", "starting_structure": "a calculated one from the Open Quantum Materials Database"}, "ground_state": {"method": "r²SCAN", "program": "dft", "energy_above_hull_meV_per_atom": 50, "magnetic_order": "none"}, "notes_on_the_results": {"notes": ["The zone's boundary is listed only where a wave doubles the cell. The softest mode there has 45% of its kinetic energy on Ga, 34% on Sr and 13% on Ca, and moves the atoms mostly perpendicular to c."]}, "run_times": {"this_property": ["r²SCAN single point (6 atoms, 1,024 k-points): 21 s on 4 vCPUs (AMD EPYC).", "r²SCAN single point, 48 runs: from 14 s (6 atoms, 1,024 k-points) to 98 s (24 atoms, 256 k-points) on 16 vCPUs (AMD EPYC), summing to 31 min.", "phonopy, phonon spectrum and thermal properties from given force constants (6 atoms): 1 s on 4 vCPUs (AMD EPYC).", "phonopy, phonon density of states from given force constants (6 atoms): 2 s on 4 vCPUs (AMD EPYC).", "phonopy, phonon dispersion from given force constants (6 atoms): 2 s on 4 vCPUs (AMD EPYC).", "Together these used 8.2 vCPU-hours."]}}